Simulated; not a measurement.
{"formula": "MnTa3(PO4)6", "space_group": "P1", "property": "piezoelectric response", "method": {"name": "r²SCAN+U (U = 1.7 eV on Mn), from the Berry phases and stresses of strained cells, the Born charges and the vibrations at Γ, at 0 K, with those charges from Berry phases, and with the electronic permittivity in HSE06, in its magnetic order", "program": "dft", "known_error": "In our tests of r²SCAN on three crystals like wurtzite, d₃₃ was 2 to 20% from the measured one, and a soft crystal's coefficients, or those whose electrons' and atoms' parts largely cancel, can be much further off; none of those tests was on a magnet."}, "notes": ["Perturbation theory here doesn't take r²SCAN with spin, so the electronic permittivity, on which k² and g rest in part, is HSE06's. In our tests HSE06's electronic permittivity was 5% below the measured one in MnO, and 7 to 25% below PBEsol+U's in four oxides.", "The coefficients are the independent ones of one domain, in Voigt's notation, with x along a and y in the plane of a and b. e is for a held strain, and d for a free crystal. Both change sign in the inverted crystal.", "The values leave out spin–orbit coupling.", "The remaining notes are on the crystal's structure and ground state.", "In our tests on oxides, the gap in r²SCAN with a U missed measured ones by 0.5 eV on average, and was about as often too wide as too narrow.", "r²SCAN+U can choose the wrong magnetic order, or give one to a crystal that really has none.", "With a U, an order of the d orbitals can distort a crystal far more than it really does."], "caution": "Some of these results are doubtful; see the notes after them.", "values": {"largest_longitudinal_e_C_per_m2": 0.44, "largest_longitudinal_d_pC_per_N": null, "largest_shear_d_pC_per_N": null, "size_of_hydrostatic_d_pC_per_N": 1.0, "largest_longitudinal_g_mV_m_per_N": null, "largest_thickness_coupling_k2_percent": 2.1, "largest_shear_thickness_coupling_k2_percent": null, "largest_clamped_film_e31f_C_per_m2": 0.96, "largest_harvesting_figure_GPa": null, "e_C_per_m2": {"e11": 0.12, "e12": -0.09, "e13": -0.02, "e14": 0.18, "e15": 0.14, "e16": 0.16, "e21": 0.22, "e22": -0.15, "e23": 0.09, "e24": 0.28, "e25": -0.06, "e26": 0.15, "e31": 0.09, "e32": 0.06, "e33": -0.01, "e34": -0.02, "e35": 0.05, "e36": -0.01}, "d_pC_per_N": null}, "structure": {"cell": {"a": 8.564, "b": 8.609, "c": 8.881, "alpha": 90.75, "beta": 118.04, "gamma": 119.62}, "sites": [["Mn", "1a", 0, 0, 0], ["Ta", "1a", 0.4223, 0.7106, 0.1376], ["Ta", "1a", 0.4279, 0.2131, 0.6456], ["Ta", "1a", 0.994, 0.4969, 0.4938], ["P", "1a", 0.2038, 0.8223, 0.3146], ["P", "1a", 0.2055, 0.8906, 0.823], ["P", "1a", 0.4881, 0.3808, 0.311], ["P", "1a", 0.4964, 0.6107, 0.8161], ["P", "1a", 0.9292, 0.3204, 0.8211], ["P", "1a", 0.93, 0.1045, 0.308], ["O", "1a", 0.0434, 0.8916, 0.8474], ["O", "1a", 0.0459, 0.8399, 0.1591], ["O", "1a", 0.082, 0.6379, 0.3487], ["O", "1a", 0.0854, 0.7288, 0.6521], ["O", "1a", 0.1132, 0.505, 0.9817], ["O", "1a", 0.1255, 0.1358, 0.4805], ["O", "1a", 0.2848, 0.5585, 0.6462], ["O", "1a", 0.3195, 0.2066, 0.1519], ["O", "1a", 0.3431, 0.074, 0.7952], ["O", "1a", 0.3449, 0.9855, 0.4909], ["O", "1a", 0.3618, 0.8647, 0.9824], ["O", "1a", 0.3634, 0.8122, 0.2854], ["O", "1a", 0.4683, 0.5495, 0.2817], ["O", "1a", 0.4676, 0.6095, 0.9753], ["O", "1a", 0.4936, 0.3529, 0.4842], ["O", "1a", 0.5118, 0.442, 0.7907], ["O", "1a", 0.6803, 0.7925, 0.8424], ["O", "1a", 0.7101, 0.4461, 0.3486], ["O", "1a", 0.7178, 0.2771, 0.7951], ["O", "1a", 0.7289, 0.9186, 0.2735], ["O", "1a", 0.9054, 0.2644, 0.3435], ["O", "1a", 0.919, 0.3635, 0.6497], ["O", "1a", 0.9517, 0.1085, 0.1485], ["O", "1a", 0.9535, 0.1617, 0.8423]], "relaxed_in": "r²SCAN+U (U = 1.7 eV on Mn)", "starting_structure": "a guess, made by putting other elements into another crystal's structure, and relaxing or resizing it with learned potentials"}, "ground_state": {"method": "r²SCAN+U", "program": "dft", "energy_above_hull_meV_per_atom": 0, "magnetic_order": "ferromagnetic", "kind_of_order_is_decided_in_this_method": false}, "notes_on_the_results": {"notes": ["Elastic constants, with the atoms free and no field: C₁₁ = 126, C₁₂ = 26.6, C₁₃ = 45.8, C₂₂ = 126, C₂₃ = 46.8, C₃₃ = 73.0, C₄₄ = 22.1, C₅₅ = 52.6 and C₆₆ = 45.0 GPa, among others.", "The longitudinal e is largest in size along (x, y, z) = (0.75, 0.53, 0.41), at +0.44 C/m². Of that, 0.00 comes from the electrons with the atoms held, and +0.44 from the atoms' shifts.", "A plate's most nearly longitudinal thickness vibration has a coupling k² of up to 2.1%, with the plate's normal along (x, y, z) = (0.69, 0.55, 0.48). Along it, the static permittivity with the cell held is 9.6, and the stiffness against stretching is 100 GPa. A shear thickness vibration's k² is too unsure to count as a result, since a small error in the forces would change it by more than a quarter.", "In a film that its substrate holds in the plane, the transverse coefficient e₃₁,f, which is the charge on its faces for a stretch in the plane, is up to 0.96 C/m² in size, with the film's normal along (x, y, z) = (0.43, 0.90, 0.05). With that normal, e₃₁,f is −0.96 C/m² for a stretch along (x, y, z) = (0.70, −0.37, 0.61), against +0.29 for one across that. Of the −0.96, −0.02 comes from the electrons with the atoms held, and −0.94 from the atoms' shifts. Its square over the permittivity is too unsure to count as a result, since a small error in the forces would change that by more than a quarter.", "The strain coefficients d are too unsure to count one by one, since together they would change by more than a quarter with C₁₁, C₂₂, … C₆₆ each 1 GPa stiffer and the vibrations stiffer by their likely error. Most of that change comes from the vibrations, the lowest of which is at 50 cm⁻¹. So stiffened, the largest longitudinal d would be 22.4 pC/N, a plate's largest voltage coefficient g would be 219 mV m/N and the largest shear coefficient would be 49.9 pC/N. The hydrostatic coefficient, which is the polarisation that an equal pressure on all sides gives, is less sensitive, and is 1.0 pC/N in size.", "Those oversensitive figures came out as follows: the shear k² 25.4%, e₃₁,f²/ε 9.2 GPa, the largest longitudinal d 37.4 pC/N, a plate's largest g 323.8 mV m/N and the largest shear coefficient 84.1 pC/N.", "For comparison, the crystal was relaxed again and calculated wholly in PBEsol, with a U of 3.9 eV on Mn. Its volume there is 1.1% larger. Its gap on the k-mesh is then 1.30 eV. That gives a largest longitudinal e of 0.36 C/m² and d of 5.4 pC/N. That relaxation, and any run in PBEsol with phonons or Berry phases, count in this record's times, but not in its values.", "The remaining notes are on the crystal's structure and ground state.", "The crystal's relaxation began in space group R3 with 34 atoms in the primitive cell, and didn't keep that symmetry.", "The magnetic order is undecided, since the lowest states are too close to rank with confidence. The spins lie 8.6 Å or more apart and hardly couple, so they would be paramagnetic at all but the lowest temperatures.", "The gap depends on the order: in r²SCAN+U and on the same k-points, another state, with opposed spins and no net moment, has a gap that is 0.08 eV wider."]}, "run_times": {"this_property": ["r²SCAN+U finite-difference Γ-point phonons with their ground state (34 atoms, 48 k-points, spin-polarised): 2.3 h on 16 vCPUs (Intel Xeon).", "r²SCAN+U single point with Berry-phase polarisation, 218 runs (34 atoms, spin-polarised): from 38 s (4×4×4 k-mesh) to 5.3 min (5×5×5 k-mesh) on 16 vCPUs, summing to 6.0 h.", "HSE06 single point (34 atoms, 3×3×3 k-mesh, spin-polarised): 14 min on 16 vCPUs (AMD EPYC).", "HSE06 DFPT permittivity and Born charges with their ground state (34 atoms, 3×3×3 k-mesh, further k-points of its own for the field's response, spin-polarised): 23 min on 32 vCPUs (AMD EPYC).", "PBEsol+U single point, 2 runs (34 atoms, 3×3×3 k-mesh, spin-polarised): 14 s each on 16 vCPUs (AMD EPYC).", "PBEsol+U search for the lowest filling of the orbitals (34 atoms, 8 k-points, spin-polarised, light settings): 76 s on 4 vCPUs (Intel Xeon).", "PBEsol+U relaxation, 2 runs (34 atoms, spin-polarised): 51 s (100 k-points, 2 steps) and 93 s (3×3×3 k-mesh, 19 steps) on 16 vCPUs (AMD EPYC).", "PBEsol+U single point with band energies, 2 runs (34 atoms, 100 k-points, spin-polarised): 82 s (bands at 73 k-points) and 83 s (bands at 120 k-points) on 16 vCPUs (AMD EPYC).", "PBEsol+U DFPT Γ-point phonons, permittivity and Born charges with their ground state (34 atoms, 48 k-points, further k-points of its own for the field's response, spin-polarised): 37 min on 16 vCPUs (Intel Xeon).", "PBEsol+U single point with Berry-phase polarisation, 13 runs (34 atoms, 4×4×4 k-mesh, spin-polarised): 25 s to 1.9 min each on 16 vCPUs, summing to 11 min.", "Together these used 163 vCPU-hours."]}}